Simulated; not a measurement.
{"formula": "Li2CeTeO6", "space_group": "R-3", "property": "Bader charges", "method": {"name": "r²SCAN, with Bader's analysis of the density", "program": "our DFT code", "known_error": "In our tests on over 100 crystals, our DFT code's and VASP's mean charges of an element differed by 0.01 e in the median, and by about 0.3 e at most, in perchlorates, where our DFT code's match a calculation with all the electrons."}, "notes": ["A Bader charge is not an oxidation state: in a salt it's usually smaller, and in an alloy it also counts how the atoms share the space.", "Our own script averages the atoms' charges, and gives any maximum of the density on a bond between two like atoms of a non-metal or metalloid to those atoms.", "The values leave out spin–orbit coupling.", "The remaining notes are on the crystal's structure and ground state.", "The gap in r²SCAN is typically 20 to 30% too narrow, by our tests."], "structure": {"cell": {"a": 5.179, "c": 15.318}, "sites": [["Li", "6c", 0, 0, 0.2015], ["Ce", "3a", 0, 0, 0], ["Te", "3b", 0, 0, 0.5], ["O", "18f", 0.0165, 0.3717, 0.238]], "relaxed_in": "r²SCAN", "starting_structure": "a calculated one from the Alexandria database"}, "values": {"mean_charges_e": {"Li": 0.9, "Ce": 2.47, "Te": 3.46, "O": -1.29}, "mean_basin_volumes_Å3": {"Li": 3.0, "Ce": 16.1, "Te": 8.4, "O": 14.7}}, "ground_state": {"method": "r²SCAN", "program": "our DFT code", "energy_above_hull_meV_per_atom": 30, "magnetic_order": "none"}, "run_times": {"this_property": ["Our DFT code, r²SCAN single point with Bader charges (10 atoms, 7×7×7 k-mesh): 14 s on 4 vCPUs (Intel Xeon)."]}}